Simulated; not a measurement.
{"formula": "La2Ni4AlGe3", "space_group": "P-4m2", "property": "Bader charges", "method": {"name": "r²SCAN, with Bader's analysis of the density", "program": "our DFT code", "known_error": "In our tests on over 100 crystals, our DFT code's and VASP's mean charges of an element differed by 0.01 e in the median, and by about 0.3 e at most, in perchlorates, where our DFT code's match a calculation with all the electrons."}, "notes": ["Sites are numbered by element in the order of the structure's list, and are given only where an element's atoms differ by 0.05 e or more.", "A Bader charge is not an oxidation state: in a salt it's usually smaller, and in an alloy it also counts how the atoms share the space.", "Our own script averages the atoms' charges, and gives any maximum of the density on a bond between two like atoms of a non-metal or metalloid to those atoms.", "Electrons between the atoms, as in an electride, count as an atom's unless the density has a maximum there."], "values": {"mean_charges_e": {"La": 1.52, "Ni": -0.74, "Al": 1.35, "Ge": -0.48}, "charges_of_unlike_sites_e": {"Ni1": -0.31, "Ni2": -0.31, "Ni3": -1.17, "Ge1": -0.52, "Ge2": -0.46}, "mean_basin_volumes_Å3": {"La": 20.5, "Ni": 16.2, "Al": 9.7, "Ge": 18.5}}, "structure": {"cell": {"a": 4.161, "c": 9.884}, "sites": [["La", "2g", 0, 0.5, 0.2468], ["Ni", "1a", 0, 0, 0], ["Ni", "1b", 0.5, 0.5, 0], ["Ni", "2g", 0, 0.5, 0.6299], ["Al", "1c", 0.5, 0.5, 0.5], ["Ge", "1d", 0, 0, 0.5], ["Ge", "2g", 0, 0.5, 0.8767]], "relaxed_in": "r²SCAN", "starting_structure": "a calculated one from the Alexandria database"}, "ground_state": {"method": "r²SCAN", "program": "our DFT code", "energy_above_hull_meV_per_atom": 28, "magnetic_order": "none"}, "run_times": {"this_property": ["Our DFT code, r²SCAN single point with Bader charges (10 atoms, 576 k-points): 64 s on 4 vCPUs (AMD EPYC)."]}}